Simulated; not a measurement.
{"formula": "La4P2Cl3", "space_group": "P-3m1", "property": "plasma frequency and Fermi velocity", "method": {"name": "r²SCAN+rVV10", "program": "The DFT code and BoltzTraP2 26.3.1", "known_error": "In our tests on 28 metals, its plasma frequencies missed the measured ones by 13% in the median and were mostly too high, most of all in the magnets Fe and FeSn, at 1.7 and 2.6 times the measured."}, "notes": ["BoltzTraP2 interpolated the bands from 2002 irreducible k-points. The sums over the Fermi surface are at 300 K, without spin–orbit coupling. The plasma frequency is Drude's, unscreened. All electrons are taken to have one mean free path λ, which isn't calculated. Correlations that make electrons heavier are left out."], "caution": "Some of these results are doubtful; see the notes after them.", "values": {"plasma_frequency_eV": 3.1, "rms_fermi_velocity_1e5_m_per_s": 4.78, "resistivity_times_mean_free_path_1e-16_ohm_m2": 26.5, "lowest_plasma_frequency_eV": 0.14, "highest_plasma_frequency_eV": 3.79, "resistivity_times_mean_free_path_along_best_axis_1e-16_ohm_m2": 17.7, "resistivity_times_mean_free_path_along_worst_axis_1e-16_ohm_m2": null}, "structure": {"cell": {"a": 4.213, "c": 16.271}, "sites": [["La", "2c", 0, 0, 0.3125], ["La", "2d", "1/3", "2/3", 0.1139], ["P", "2d", "1/3", "2/3", 0.7878], ["Cl", "1a", 0, 0, 0], ["Cl", "2d", "1/3", "2/3", 0.4151]], "relaxed_in": "r²SCAN+rVV10", "starting_structure": "a calculated one from the Alexandria database"}, "ground_state": {"method": "r²SCAN+rVV10", "program": "dft", "energy_above_hull_meV_per_atom": 7, "magnetic_order": "none"}, "notes_on_the_results": {"notes": ["The plasma frequency is 3.79 eV in the ab plane and 0.14 along c, with a root mean square of 3.10. On their own k-mesh, these sums have 0.45 states per eV and atom at the Fermi level.", "The resistivity times λ is 17.7 × 10⁻¹⁶ Ω m² in the ab plane and 9600 along c, with a harmonic mean of 26.5. A product of over 999 isn't given as a value, since it is only rough, and the k-mesh's noise can make it far too low.", "A plasma frequency under 0.2 eV may be mostly the k-mesh's noise."]}, "run_times": {"this_property": ["r²SCAN+rVV10 single point with band energies, 9 runs (9 atoms, 225 k-points): from 4 s (bands at 42 k-points) to 35 s (bands at 2,002 k-points) on 16 vCPUs, summing to 2.4 min.", "BoltzTraP2, band interpolation and Boltzmann transport, 5 runs (9 atoms, 4 bands): from 3 s (101 irreducible k-points) to 25 s (2,002 irreducible k-points) on 4 vCPUs (AMD EPYC), summing to 42 s.", "Together these used 41 vCPU-minutes."]}}